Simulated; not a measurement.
{"formula": "Rb4ScSbCl12", "space_group": "P4/mmm", "property": "spin–orbit splittings at the band edges", "method": {"name": "r²SCAN with spin–orbit coupling", "program": "dft", "known_error": "In our tests on 11 semiconductors with no atom heavier than tellurium, r²SCAN's split-off energies were typically 5% under the measured ones (in Carrier and Wei, arXiv:cond-mat/0403409), while its gaps are usually too narrow, and its spin splittings have had only one test against measurement (Sakano et al., arXiv:1205.3005)."}, "notes": ["The bands, and so the gap, were made self-consistent with spin–orbit coupling, with no atom moved.", "The crystal has an inversion, which with time reversal keeps every level twofold, so no band's spins are split.", "The remaining notes are on the crystal's structure and ground state.", "The gap of a halide in r²SCAN+rVV10 is typically 25 to 35% too narrow, by our tests."], "structure": {"cell": {"a": 7.112, "c": 9.903}, "sites": [["Rb", "4i", 0, 0.5, 0.2247], ["Sc", "1a", 0, 0, 0], ["Sb", "1d", 0.5, 0.5, 0.5], ["Cl", "2g", 0, 0, 0.252], ["Cl", "2h", 0.5, 0.5, 0.259], ["Cl", "4j", 0.2466, 0.2466, 0], ["Cl", "4k", 0.262, 0.262, 0.5]], "relaxed_in": "r²SCAN+rVV10", "starting_structure": "a guess, made by putting other elements into another crystal's structure, and relaxing or resizing it with learned potentials"}, "values": {"r²SCAN_gap_without_the_coupling_eV": 1.34, "r²SCAN_gap_with_the_coupling_eV": 1.34, "valence_top_at": "Γ", "conduction_bottom_at": "Γ", "valence_spin_splitting_meV": 0, "valence_spin_splitting_coefficient_α_eV_Å": 0, "conduction_spin_splitting_meV": 0, "conduction_spin_splitting_coefficient_α_eV_Å": 0}, "ground_state": {"method": "r²SCAN+rVV10", "program": "dft", "energy_above_hull_meV_per_atom": 0, "magnetic_order": "none"}, "notes_on_the_results": {"notes": ["Without the coupling, neither edge is a threefold level that lies clear of the other bands, so no split-off energy is given."]}, "run_times": {"this_property": ["r²SCAN single point, 2 runs (18 atoms): 13 s (36 k-points) and 21 s (72 k-points) on 4 vCPUs (Intel Xeon).", "r²SCAN single point with band energies (18 atoms, 36 k-points, bands at 29 k-points): 14 s on 16 vCPUs (Intel Xeon).", "r²SCAN single point with band energies (18 atoms, 36 k-points, bands at 3 k-points): 19 s on 4 vCPUs (Intel Xeon).", "r²SCAN+SOC single point with band energies (18 atoms, 36 k-points, with a search for the band edges over many further k-points): 33 s on 16 vCPUs (Intel Xeon).", "Together these used 16 vCPU-minutes."]}}